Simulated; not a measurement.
{"formula": "C7H10ClN", "space_group": "Pca2_1", "property": "effective masses", "method": {"name": "r²SCAN+rVV10 without spin–orbit coupling or phonons, as the bare bands' conductivity masses, averaged over each edge's carriers at 300 K", "program": "The DFT code and BoltzTraP2 26.3.1"}, "notes": ["A carrier's mass is the harmonic mean over directions.", "The distance to the next band is the least at one k-point, among the states within 0.1 eV of the edge.", "Values are capped at 50 mₑ. A heavier mass is only rough, and the interpolation's noise can make it far too light.", "Coordinates of k are in the reciprocal axes of the conventional cell.", "The remaining notes are on the crystal's structure and ground state.", "In a crystal of molecules, the gap in r²SCAN+rVV10 was typically 35 to 45% narrower than by G₀W₀ in our tests."], "caution": "Some of these results are doubtful; see the notes after them.", "structure": {"cell": {"a": 15.394, "b": 5.353, "c": 8.511}, "sites": [["C", "4a", 0.1294, 0.199, 0], ["C", "4a", 0.1648, 0.8206, 0.1671], ["C", "4a", 0.1607, 0.8661, 0.6047], ["C", "4a", 0.1919, 0.0197, 0.0737], ["C", "4a", 0.19, 0.6659, 0.6938], ["C", "4a", 0.222, 0.6444, 0.2267], ["C", "4a", 0.219, 0.0403, 0.5461], ["H", "4a", 0.0358, 0.7743, 0.1009], ["H", "4a", 0.0505, 0.9554, 0.2633], ["H", "4a", 0.0602, 0.6408, 0.2734], ["H", "4a", 0.0751, 0.2467, 0.0769], ["H", "4a", 0.1024, 0.1179, 0.8925], ["H", "4a", 0.0919, 0.8861, 0.5799], ["H", "4a", 0.1442, 0.5297, 0.7379], ["H", "4a", 0.1624, 0.372, 0.9691], ["H", "4a", 0.1971, 0.4921, 0.2976], ["H", "4a", 0.1948, 0.1945, 0.4762], ["N", "4a", 0.0724, 0.7968, 0.2038], ["Cl", "4a", 0.0239, 0.2993, 0.3859]], "relaxed_in": "r²SCAN+rVV10", "starting_structure": "a measured one from the Crystallography Open Database"}, "values": {"electron_mass_mₑ": 2.6, "electron_masses_by_direction_mₑ": {"along c": 1.5, "along b": 2.0, "along a": "over 50"}, "electron_density_of_states_mass_mₑ": 4.1, "effective_density_of_conduction_states_at_300_K_per_cm3": 2.1e+20, "conduction_bottom_at": "Γ", "distance_to_the_next_conduction_band_eV": 0.0, "hole_mass_mₑ": 4.3, "hole_masses_by_direction_mₑ": {"along b": 2.2, "along c": 4.2, "along a": "over 50"}, "hole_density_of_states_mass_mₑ": 5.0, "effective_density_of_valence_states_at_300_K_per_cm3": 2.8e+20, "valence_top_at": "zone-boundary point k = (0, 0.5, 0)", "distance_to_the_next_valence_band_eV": 0.0}, "ground_state": {"method": "r²SCAN+rVV10", "program": "dft", "energy_above_hull_meV_per_atom": 123, "magnetic_order": "none"}, "notes_on_the_results": {"notes": ["Electrons, whose edge lies at Γ: 1.53 mₑ along c, 1.98 along b and over 520 along a, with a harmonic mean of 2.59. Their density-of-states mass, with all bands and valleys, is 4.09 mₑ. At the edge's own wavevector, the next band lies 0.01 eV higher. Among the states within 0.1 eV of the edge, that vertical distance falls to zero.", "Holes, whose edge lies at the zone-boundary point k = (0, 0.5, 0): 2.20 mₑ along b, 4.25 along c and 100 along a, with a harmonic mean of 4.28. Their density-of-states mass, with all bands and valleys, is 5.03 mₑ. At the edge's own wavevector, the next band lies 0.02 eV lower. Among the states within 0.1 eV of the edge, that vertical distance falls to zero."], "on_the_method": {"known_error": "We have no test on crystals of molecules or on bands as narrow as its holes', whose masses depend strongly on the functional, and whose real carriers often hop as small polarons."}}, "run_times": {"this_property": ["r²SCAN+rVV10 single point with band energies, 6 runs (76 atoms, 12 k-points): from 20 s (bands at 1 k-point) to 2.6 min (bands at 320 k-points) on 16 vCPUs, summing to 10 min.", "BoltzTraP2, band interpolation and Boltzmann transport (76 atoms, 13 bands, 321 irreducible k-points): 3 s on 4 vCPUs (Intel Xeon).", "Together these used 2.7 vCPU-hours."]}}